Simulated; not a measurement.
{"material": "amorphous SiO₂/largely crystalline HfO₂ with an oxide layer of 50% Ba and 50% Y", "family": "dipole layers between amorphous silica and largely crystalline hafnia", "design": {"dopant": "Y", "codopant": "Ba", "share": 50}, "added_cations_1e14_per_cm2": {"Ba": 3.63, "Y": 3.63}, "method": "Learned potentials made this structure. NEP89 quenched the two films, and PET-MAD relaxed them, and then, with every mass set to 25 u, melted the middle of the stack at 5000 K, held it at 3200 K for 4.5 ps, cooled it to 1400 K in 9 ps and then to 100 K, and relaxed it. r²SCAN at 500 eV (PAW, Γ point, dipole correction) then relaxed it for up to 12 steps, towards 0.12 eV/Å. Atoms tagged 0 stayed where the potentials put them, and those tagged 2 moved as one body. The undoped stacks' and crystalline oxides' values were calculated beforehand in the DFT code, with the same PAW files. A threshold shift is the vacuum step of a blank, which is the same stack with a layer of HfO₂, less this stack's.", "check_against_measurements": "This method missed its check: for six elements, differences between mean shifts were 0.32 V off, where 0.25 was allowed and predicting no change gives 0.44. That supports a large change's direction, and not its size. The other quantities are unchecked. No measured shift was compared for Ba. Measured with Y alone, in other stacks: −0.14 V for 0.1 nm of its oxide, and −0.22 V for 0.7 nm (Zheng et al., IEEE Transactions on Electron Devices, 2022).", "limits": "There is no silicon channel, gate metal or fixed charge, and the layer was put at the interface by hand. The potentials have no explicit long-range electrostatics. PET-MAD's energies favour large dipoles more than r²SCAN's do, so it probably exaggerates differences between layers. The slab's free faces can set its gap. The melt's height is fixed by an assumed volume for each oxide, which the added thickness mostly repeats.", "note": "This is one small glass. Its step scatters from glass to glass by 0.6 to 1.2 V, depending on the layer, so only the mean of many is a prediction. A state's shares are as the DFT code divides it among the atoms, and another division would give other shares.", "zero_of_the_shifts": "The blank only adds HfO₂ to HfO₂, which should shift nothing, yet its vacuum step lies 0.26 ± 0.05 V from that of the stack with no layer, for an unknown cause. So the zero of these shifts is unsure by about that much, and those from the blank were mostly more negative than the measured ones.", "threshold_shift_of_all_cells_V": {"mean": -1.091, "standard_error": 0.063, "cells": 128, "mean_from_the_stack_with_no_layer": -0.827}, "r2SCAN": {"vacuum_step_hafnia_less_silica_eV": 0.611, "slab_gap_eV": 3.229, "highest_filled_state_shares": {"O": 0.96, "Si": 0.01, "Hf": 0.01, "Y": 0.01, "Ba": 0.01}, "lowest_empty_state_shares": {"O": 0.66, "Si": 0.3, "Hf": 0.0, "Y": 0.0, "Ba": 0.03}, "threshold_shift_V": -1.345, "largest_force_left_eV_per_angstrom": 0.079, "dopants": {"Ba": {"effective_coordination_number": 5.13, "oxygen_bond_angstrom": 2.65, "share_of_its_oxygens_on_Si": 0.68, "share_of_its_oxygens_on_Hf": 0.32}, "Y": {"effective_coordination_number": 5.15, "oxygen_bond_angstrom": 2.254, "share_of_its_oxygens_on_Si": 0.45, "share_of_its_oxygens_on_Hf": 0.6}}, "Si_O_Si_bridges": 42, "oxygens_on_one_Si": 12, "O_O_bonds": 0}, "structure_from_the_learned_potentials": {"cell_angstrom": [10.5, 10.5, 30.0], "elements": "O O Si O O O O O O O Si O O O Si Si O O Si Si O O Si Si O O Si O Si Si O Si Si Si Si Si O Si Si O Si O Si O O O O O Si O O O O O O Si O O O O O O O Si O O Si O O O O O O Hf Hf Hf O O O Hf O O O O O Hf O O O Hf Hf Hf O O O Hf O O O O O Hf O O O O O O O Hf O O O O Hf O Hf O O Hf Hf O O O Hf O O O O O Hf O Hf Hf Hf Hf O Hf O O O Hf O Hf Y O Ba Ba Y Y O Ba O O O Y O O Ba O O O", "tags": "101000101101001011110110100000111000111111111010111100001000001000010111221122212111221111121222212112122121221211111212211122222221111211122221111111111111111111", "positions_angstrom": [[8.208, 8.636, 10.312], [10.096, 2.97, 6.387], [1.013, 8.53, 10.764], [10.276, 7.886, 8.51], [8.275, 9.634, 7.867], [0.673, 5.413, 7.629], [8.42, 5.201, 10.693], [6.567, 9.819, 5.722], [1.156, 6.963, 10.202], [10.129, 2.13, 18.683], [7.968, 6.648, 6.736], [8.291, 4.29, 14.322], [10.433, 0.871, 7.932], [6.603, 4.826, 8.728], [4.79, 0.521, 11.976], [10.237, 1.318, 6.377], [5.966, 3.888, 12.721], [7.752, 7.556, 16.946], [7.652, 1.572, 11.492], [4.395, 3.342, 12.69], [8.426, 7.992, 5.88], [3.678, 0.702, 10.819], [7.06, 3.29, 13.893], [3.906, 7.888, 8.286], [5.213, 6.546, 14.339], [9.047, 0.356, 5.753], [1.273, 0.52, 8.763], [5.052, 3.951, 6.907], [8.095, 9.594, 6.254], [8.754, 8.41, 8.819], [2.456, 6.64, 14.45], [3.75, 8.302, 11.503], [3.32, 2.127, 10.134], [2.573, 0.771, 6.223], [4.541, 2.48, 7.357], [5.128, 10.182, 6.387], [2.225, 8.706, 11.811], [10.406, 9.268, 16.473], [8.725, 9.321, 11.724], [7.891, 8.702, 12.931], [3.798, 6.132, 13.725], [6.247, 0.759, 11.362], [9.425, 4.036, 15.629], [3.605, 3.292, 11.245], [10.384, 2.756, 15.549], [2.347, 10.496, 7.658], [6.184, 2.956, 15.189], [4.578, 6.407, 8.137], [8.098, 4.118, 9.596], [9.928, 8.789, 14.982], [3.952, 6.816, 12.135], [7.694, 2.666, 10.292], [7.896, 7.128, 8.305], [5.435, 1.147, 7.069], [3.135, 2.264, 6.561], [9.962, 4.317, 7.349], [8.799, 0.415, 11.427], [4.354, 2.448, 8.964], [2.32, 7.533, 8.047], [6.473, 6.124, 6.379], [8.878, 5.3, 6.626], [1.109, 0.936, 5.542], [4.113, 8.3, 9.899], [0.96, 6.769, 8.523], [9.624, 3.639, 8.796], [4.681, 8.892, 7.272], [5.628, 5.337, 7.53], [1.826, 1.859, 9.541], [3.78, 10.468, 5.463], [10.243, 8.698, 11.747], [3.607, 4.473, 13.529], [1.025, 9.806, 9.786], [5.801, 5.653, 22.526], [7.056, 2.151, 24.108], [8.675, 3.87, 18.983], [6.078, 2.155, 20.359], [8.524, 5.656, 22.713], [5.802, 2.152, 22.525], [5.764, 0.403, 24.482], [3.416, 7.472, 19.145], [5.762, 7.408, 24.482], [1.935, 3.913, 20.629], [10.084, 5.531, 18.714], [10.351, 5.364, 15.554], [0.509, 3.904, 24.474], [9.64, 7.404, 23.0], [3.598, 0.819, 17.102], [2.214, 5.741, 18.945], [1.862, 0.364, 20.678], [3.371, 0.349, 19.172], [8.833, 0.517, 18.976], [7.058, 9.15, 24.108], [7.172, 0.242, 20.184], [3.276, 2.154, 22.722], [5.804, 9.149, 22.524], [9.639, 3.904, 23.0], [0.51, 0.403, 24.475], [9.913, 7.254, 20.848], [8.526, 9.153, 22.714], [4.766, 9.196, 18.887], [4.468, 1.71, 13.087], [4.388, 7.406, 23.012], [7.218, 7.625, 20.033], [8.206, 7.402, 24.53], [2.951, 3.904, 24.534], [4.732, 7.372, 20.871], [5.763, 3.906, 24.483], [2.231, 2.094, 18.948], [8.203, 3.904, 24.526], [1.801, 9.153, 24.107], [9.888, 3.867, 20.788], [0.509, 7.404, 24.475], [2.215, 9.179, 18.906], [1.145, 10.294, 16.43], [6.129, 5.645, 20.368], [4.808, 2.318, 18.832], [0.808, 2.152, 20.447], [0.552, 5.648, 22.518], [7.224, 3.812, 20.523], [1.802, 5.652, 24.106], [7.058, 5.654, 24.107], [1.936, 7.433, 20.675], [4.653, 0.475, 20.851], [9.564, 9.138, 19.253], [9.639, 0.405, 23.002], [3.274, 9.156, 22.722], [2.95, 0.404, 24.537], [3.274, 5.655, 22.72], [0.549, 2.152, 22.52], [8.205, 0.402, 24.529], [4.39, 0.405, 23.013], [9.832, 0.598, 20.825], [8.846, 7.251, 18.602], [0.755, 9.086, 20.419], [5.999, 9.112, 20.447], [4.39, 3.906, 23.01], [2.666, 3.935, 17.117], [3.333, 3.939, 19.125], [4.698, 3.892, 20.877], [0.551, 9.149, 22.52], [8.522, 2.153, 22.713], [1.803, 2.153, 24.106], [2.948, 7.404, 24.535], [0.763, 5.679, 20.427], [1.46, 1.98, 16.844], [0.124, 7.847, 17.306], [0.018, 6.693, 13.524], [6.656, 6.535, 11.693], [1.621, 5.94, 16.801], [7.742, 9.068, 15.402], [6.051, 10.269, 15.799], [3.563, 9.193, 15.658], [4.638, 9.422, 12.35], [7.529, 5.553, 18.843], [7.759, 2.111, 13.014], [5.691, 1.562, 16.827], [9.04, 10.175, 16.993], [7.437, 2.087, 18.565], [6.056, 5.569, 16.604], [4.772, 5.579, 18.91], [3.383, 7.232, 17.153], [8.471, 4.017, 16.928]]}, "structure_after_r2SCAN": {"cell_angstrom": [10.5, 10.5, 30.0], "elements": "O O Si O O O O O O O Si O O O Si Si O O Si Si O O Si Si O O Si O Si Si O Si Si Si Si Si O Si Si O Si O Si O O O O O Si O O O O O O Si O O O O O O O Si O O Si O O O O O O Hf Hf Hf O O O Hf O O O O O Hf O O O Hf Hf Hf O O O Hf O O O O O Hf O O O O O O O Hf O O O O Hf O Hf O O Hf Hf O O O Hf O O O O O Hf O Hf Hf Hf Hf O Hf O O O Hf O Hf Y O Ba Ba Y Y O Ba O O O Y O O Ba O O O", "tags": "101000101101001011110110100000111000111111111010111100001000001000010111221122212111221111121222212112122121221211111212211122222221111211122221111111111111111111", "positions_angstrom": [[8.22, 8.603, 10.305], [10.096, 2.97, 6.387], [1.059, 8.52, 10.75], [10.276, 7.886, 8.51], [8.275, 9.634, 7.867], [0.673, 5.413, 7.629], [8.459, 5.181, 10.671], [6.567, 9.819, 5.722], [1.166, 6.941, 10.188], [10.398, 1.961, 18.354], [7.968, 6.648, 6.736], [8.484, 4.195, 14.048], [10.433, 0.871, 7.932], [6.603, 4.826, 8.728], [4.87, 0.45, 11.891], [10.237, 1.318, 6.377], [6.087, 3.824, 12.525], [8.009, 7.438, 16.716], [7.691, 1.505, 11.341], [4.524, 3.273, 12.614], [8.426, 7.992, 5.88], [3.717, 0.644, 10.769], [7.198, 3.246, 13.692], [3.906, 7.888, 8.286], [5.375, 6.499, 14.13], [9.047, 0.356, 5.753], [1.273, 0.52, 8.763], [5.052, 3.951, 6.907], [8.095, 9.594, 6.254], [8.754, 8.41, 8.819], [2.593, 6.578, 14.285], [3.803, 8.25, 11.457], [3.332, 2.083, 10.133], [2.573, 0.771, 6.223], [4.541, 2.48, 7.357], [5.128, 10.182, 6.387], [2.283, 8.651, 11.783], [10.691, 9.096, 16.156], [8.788, 9.335, 11.67], [7.918, 8.778, 12.867], [3.936, 6.06, 13.597], [6.302, 0.661, 11.202], [9.647, 3.853, 15.339], [3.619, 3.232, 11.239], [10.576, 2.558, 15.212], [2.347, 10.496, 7.658], [6.309, 2.969, 14.982], [4.578, 6.407, 8.137], [8.091, 4.115, 9.578], [10.148, 8.607, 14.691], [4.032, 6.737, 11.995], [7.676, 2.638, 10.184], [7.896, 7.128, 8.305], [5.435, 1.147, 7.069], [3.135, 2.264, 6.561], [9.962, 4.317, 7.349], [8.882, 0.397, 11.237], [4.354, 2.448, 8.964], [2.32, 7.533, 8.047], [6.473, 6.124, 6.379], [8.878, 5.3, 6.626], [1.109, 0.936, 5.542], [4.134, 8.326, 9.856], [0.96, 6.769, 8.523], [9.624, 3.639, 8.796], [4.681, 8.892, 7.272], [5.628, 5.337, 7.53], [1.832, 1.847, 9.54], [3.78, 10.468, 5.463], [10.282, 8.684, 11.706], [3.772, 4.404, 13.477], [1.064, 9.792, 9.769], [6.072, 5.47, 22.206], [7.326, 1.968, 23.787], [8.94, 3.692, 18.686], [6.349, 1.98, 20.062], [8.795, 5.472, 22.392], [6.072, 1.968, 22.205], [6.034, 0.219, 24.162], [3.689, 7.291, 18.86], [6.033, 7.224, 24.162], [2.208, 3.724, 20.338], [10.391, 5.342, 18.369], [10.597, 5.16, 15.276], [0.78, 3.72, 24.154], [9.911, 7.22, 22.68], [3.848, 0.684, 16.82], [2.507, 5.559, 18.68], [2.132, 0.18, 20.369], [3.632, 0.173, 18.877], [9.1, 0.347, 18.676], [7.328, 8.966, 23.787], [7.434, 0.049, 19.851], [3.547, 1.971, 22.401], [6.075, 8.965, 22.204], [9.909, 3.72, 22.679], [0.78, 0.219, 24.154], [10.173, 7.053, 20.493], [8.796, 8.969, 22.393], [5.034, 9.016, 18.552], [4.604, 1.644, 13.002], [4.659, 7.223, 22.692], [7.484, 7.457, 19.74], [8.476, 7.218, 24.21], [3.221, 3.72, 24.214], [5.001, 7.189, 20.547], [6.033, 3.722, 24.162], [2.491, 1.911, 18.65], [8.474, 3.72, 24.206], [2.071, 8.969, 23.787], [10.161, 3.692, 20.46], [0.779, 7.22, 24.154], [2.485, 9.0, 18.576], [1.428, 10.118, 16.064], [6.405, 5.465, 20.074], [5.067, 2.154, 18.545], [1.072, 1.976, 20.136], [0.822, 5.464, 22.198], [7.495, 3.636, 20.222], [2.073, 5.468, 23.786], [7.328, 5.47, 23.787], [2.2, 7.264, 20.372], [4.926, 0.289, 20.528], [9.835, 8.974, 18.955], [9.91, 0.221, 22.681], [3.544, 8.972, 22.401], [3.22, 0.221, 24.216], [3.545, 5.472, 22.4], [0.819, 1.968, 22.199], [8.476, 0.219, 24.209], [4.66, 0.221, 22.693], [10.094, 0.439, 20.499], [9.137, 7.077, 18.352], [1.034, 8.911, 20.103], [6.261, 8.937, 20.131], [4.661, 3.722, 22.69], [2.866, 3.756, 16.831], [3.593, 3.753, 18.837], [4.967, 3.709, 20.564], [0.821, 8.965, 22.199], [8.792, 1.969, 22.393], [2.073, 1.97, 23.786], [3.219, 7.22, 24.215], [1.036, 5.487, 20.121], [1.69, 1.81, 16.542], [0.408, 7.691, 17.005], [0.191, 6.5, 13.29], [6.757, 6.559, 11.757], [1.836, 5.771, 16.565], [7.988, 9.0, 15.232], [6.303, 10.205, 15.555], [3.846, 9.037, 15.494], [4.708, 9.358, 12.288], [7.83, 5.392, 18.567], [7.817, 1.993, 12.869], [5.913, 1.48, 16.561], [9.365, 10.04, 16.706], [7.701, 1.926, 18.28], [6.327, 5.481, 16.373], [5.064, 5.372, 18.61], [3.677, 6.998, 16.877], [8.687, 3.834, 16.626]]}, "run_times": ["melt and quench of 2 cells with the learned potential PET-MAD, 64 runs (162 atoms): 2,029 to 4,530 s each on 4 vCPUs (AMD EPYC, Intel Xeon).", "r²SCAN relaxation, 128 runs (162 atoms): 105 to 1,453 s each on 16 vCPUs (AMD EPYC, Intel Xeon).", "HSE06 single point, 4 runs (162 atoms): 361 to 460 s each on 16 vCPUs (AMD EPYC)."]}